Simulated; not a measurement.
{"property": "hyperfine couplings of a paramagnetic defect, as ESR and ENDOR would see them", "host": "silicon", "formula": "Si", "defect": "In on a site of Si next to Te on a site of Si", "symbol": "In_Si–Te_Si", "charge": 0, "spin_S": "1/2", "method": "Every coupling is calculated by DFT, and not measured, in the plane-wave PAW program VASP 6.6.1 (a patched build), with the tensors as in Szász, Hornos, Marsman and Gali (Phys. Rev. B 88, 075202). Each is under its method's name: the screened hybrid HSE06; DD-PBE0, an unscreened hybrid with a share of 1/ε∞ = 0.089 of exact exchange (with ε∞ from HSE06 in our DFT code); the meta-GGA r²SCAN; or the GGA PBEsol. With less exact exchange a trapped carrier tends to spread further. The cell has 216 sites, on r²SCAN's lattice from our DFT code, with the Γ point alone, a cutoff of 280 eV and the PAW files In, Si_GW and Te_GW. The starting structure and the spin came from an earlier search over sites, shapes and spins, in r²SCAN and HSE06 in our DFT code. HSE06 relaxed it at that spin, aiming at forces under 0.05 eV/Å. Each method was then made self-consistent at that one structure and spin, from HSE06's orbitals. To show the one k-point's error, which is probably smaller in the hybrids, PBEsol was also run on a 2×2×2 Monkhorst–Pack mesh. It leaves out the frozen core's polarisation at In, Si and Te. No quadrupole coupling is given for In, as the field gradient there depends too much on the PAW file or on spin–orbit coupling. The calculation is scalar-relativistic, with no spin–orbit coupling, and so has no g shift and no orbital term. It has no vibrations either. Nuclear spins, moments and abundances are from EasySpin's table, after Stone (IAEA INDC(NDS)-0658 and 0650).", "lab_check": "For nuclei other than transition-metal guests' own, the method passed its check against 73 measured couplings of 45 centres: HSE06's median error in a coupling's size was 7%, with 65 within 30%. DD-PBE0's was 7%, r²SCAN's 10% and PBEsol's 19%. HSE06's median error in 16 measured quadrupole couplings' sizes was 8%, and 58 of 71 centres had the point group of their source's model. Signs weren't checked, and many of the measured values were read from abstracts or from others' tables. Another 8 measured centres have no finished calculation.", "known_error": "In tests in HSE06 on a few centres, the largest coupling of the atom with the most spin changed by up to 7% in a cell twice as large (5 centres, in SiC, AlN, Si₃N₄ and HfO₂), by up to 3% with a higher cutoff and finer grids (9 centres), and by under 1% when relaxed further (10). In the first two of those tests, weaker couplings changed by up to 11% and 6%. All of those were at the Γ point. For five more centres in smaller cells of InGaZnO₄, In₂O₃ and ZnO, three of them at a mean-value point, the higher cutoff and finer grids changed none by over 4%. In narrower gaps the spin reaches further, and the errors are larger: for Se⁺ in Si, in PBEsol, 512 sites on a mesh changed the nearest Si's coupling by about 20%, and a weaker one by over a factor of two. Each PAW file was tested on a few small radicals or free ions, against all-electron X2C in PySCF in the same functional, with the coupling's operator by our own code. Each isotope below has VASP's error in a for the worst test with s-like spin, and for the worst with pure p or d spin, whose a comes from polarisation alone, where there was such a test. Those errors are percentages of the all-electron HSE06 value, and a positive one lies on the side away from zero. With p or d spin, much of r²SCAN's and PBEsol's difference from HSE06 in a is this error in the core's treatment, so b and the atoms' spins compare the functionals more fairly. The field gradients weren't tested in that way. Quadrupole couplings of B, Zn, Ga, Ge and In may be somewhat off. Searching 61 defects again, with three times the random moves, found a lower state at 7 of their 183 stable charges (4%).", "definitions": "Couplings are for H = S·A·I, with the state's whole spin S, and include the sign of the isotope's magnetic moment. The isotropic part a is the contact term. The axial part b is half of the dipolar principal value of largest size, so an axial tensor has a + 2b along its axis and a − b across it. At g = 2, 28.0 MHz splits a line by 1 mT. Vzz is the electric field gradient's principal value of largest size, and η is |Vxx − Vyy|/|Vzz|. In the methods other than HSE06, b and Vzz are from the principal values whose axes lie nearest to HSE06's. An atom's spin is the net spin, in electrons, of all the space that is nearer to it than to any other atom, so a vacancy's is shared among its neighbours. The parts by angular momentum are those within its PAW sphere, which misses much of a diffuse orbital and can take in some of a neighbour's. Places are in Å from the defect's middle. They and the axes are in the Cartesian frame of the primitive cell below. A small v is a vacancy.", "notes": ["In HSE06 26% of the net spin lies on the half of the cell's atoms that are furthest from the defect and from its main spins, so the cell is too small for this state, and its couplings would be quite different in a real crystal.", "In PBEsol on the mesh a level is partly filled, or a filled one lies above an empty one, so there the state isn't a gapped ground state at this spin."], "structure_in_HSE06": {"in_words": "One Te lies on a 4-fold site of Si, with 3 Si at 2.60 to 2.61 Å and 1 In at 2.85 Å. One In lies 0.32 Å from a 4-fold site of Si, with 3 Si at 2.50 Å and 1 Te at 2.85 Å. Those two atoms are 2.85 Å apart.", "atoms_as_element_x_y_z_spin": ["Te -0.82 0.83 0.82 0.02", "In 0.82 -0.83 -0.82 0.01", "Si 2.12 0.87 -2.12 0.00", "Si 2.12 -2.13 0.87 0.00", "Si -0.87 -2.13 -2.12 0.00", "Si -2.26 -0.80 2.26 0.08", "Si 0.81 2.25 2.27 0.08", "Si -2.27 2.25 -0.81 0.08"]}, "spin_on_all_atoms_by_element": {"HSE06": {"In": 0.01, "Si": 0.96, "Te": 0.02}, "DD-PBE0": {"In": 0.01, "Si": 0.96, "Te": 0.03}, "r²SCAN": {"In": 0.01, "Si": 0.97, "Te": 0.02}, "PBEsol": {"In": 0.01, "Si": 0.96, "Te": 0.03}, "PBEsol on the mesh": {"In": 0.01, "Si": 0.96, "Te": 0.03}}, "isotopes": {"¹²⁵Te": {"I": "1/2", "γ/2π_MHz/T": -13.545, "natural_abundance_percent": 7.07, "tests_on_radicals": {"with s-like spin": {"all_electron_a_in_HSE06_MHz": -3150, "VASP's_error_percent": {"HSE06": -4, "r²SCAN": -17, "PBEsol": 0}}, "with pure p spin": {"all_electron_a_in_HSE06_MHz": 307, "VASP's_error_percent": {"HSE06": 92, "r²SCAN": 212, "PBEsol": 50}}, "VASP's_error_in_b_in_HSE06_percent": 3}}, "¹¹⁵In": {"I": "9/2", "γ/2π_MHz/T": 9.386, "Q_barn": 0.77, "natural_abundance_percent": 95.71, "tests_on_radicals": {"with s-like spin": {"all_electron_a_in_HSE06_MHz": 3007, "VASP's_error_percent": {"HSE06": -1, "r²SCAN": 1, "PBEsol": 4}}, "with pure p spin": {"all_electron_a_in_HSE06_MHz": -489, "VASP's_error_percent": {"HSE06": 8, "r²SCAN": 53, "PBEsol": 2}}, "VASP's_error_in_b_in_HSE06_percent": 2}}, "²⁹Si": {"I": "1/2", "γ/2π_MHz/T": -8.465, "natural_abundance_percent": 4.6832, "tests_on_radicals": {"with s-like spin": {"all_electron_a_in_HSE06_MHz": -416, "VASP's_error_percent": {"HSE06": 1, "r²SCAN": -5, "PBEsol": 2}}, "with pure p spin": {"all_electron_a_in_HSE06_MHz": -145, "VASP's_error_percent": {"HSE06": 3, "r²SCAN": -15, "PBEsol": 8}}, "VASP's_error_in_b_in_HSE06_percent": -1}}}, "about_the_shells": "No symmetry was imposed on the runs. The approximate point group has those of the crystal's operations that keep the nearby atoms within 0.07 Å (0.2 Å in a flexible network, if its bonds match), and the main spins and their couplings within 15%, in HSE06 or on a mesh if one was run. Spins and tensors are averaged over it, since the supercell and its k-point often have less symmetry than the defect. Where they split like nuclei by more than that, the group found is too low. A shell is the nuclei of one element that lie about as far from the defect's middle and whose principal values match within about 5% of the largest, by symmetry or by chance. Its values are their mean, and its place, neighbours and axis are those of one of them. Only the defect's own atoms, those with the most spin and the most strongly coupled are given, and none that lies nearly as close to the defect's image in the next cell. The values are for one frozen structure, whose spin can be gathered on fewer atoms than ESR finds. A real centre that hops or tunnels between like distortions shows their average, and one on another of the host's sites may differ.", "approximate_point_group": "C3v", "shells": [{"nucleus": "¹²⁵Te", "count": 1, "role": "the defect's own", "place_Å": "-0.82 0.83 0.82", "from_the_nearest_atom_with_the_most_spin_Å": 2.6, "neighbours": "3 Si at 2.60 to 2.61 Å and 1 In at 2.85 Å", "spin_on_each_atom": {"HSE06": 0.025, "DD-PBE0": 0.026, "r²SCAN": 0.02, "PBEsol": 0.026, "PBEsol on the mesh": 0.025}, "spin_in_its_sphere_in_HSE06": {"s": 0.03, "p": -0.01, "d": 0.003}, "isotropic_a_MHz": {"HSE06": -2342, "DD-PBE0": -2145, "r²SCAN": -2188, "PBEsol": -1807, "PBEsol on the mesh": -1536}, "axial_b_MHz": {"HSE06": -31.2, "DD-PBE0": -25.0, "r²SCAN": -34.6, "PBEsol": -16.1, "PBEsol on the mesh": -12.8}, "principal_values_in_HSE06_MHz": [-2405, -2311, -2311], "axis_of_b_in_HSE06": "0.58 -0.58 -0.58"}, {"nucleus": "¹¹⁵In", "count": 1, "role": "the defect's own", "place_Å": "0.82 -0.83 -0.82", "from_the_nearest_atom_with_the_most_spin_Å": 4.35, "neighbours": "3 Si at 2.50 Å and 1 Te at 2.85 Å", "spin_on_each_atom": {"HSE06": 0.012, "DD-PBE0": 0.012, "r²SCAN": 0.011, "PBEsol": 0.013, "PBEsol on the mesh": 0.011}, "spin_in_its_sphere_in_HSE06": {"s": 0.002, "p": 0.007}, "isotropic_a_MHz": {"HSE06": 38.1, "DD-PBE0": 36.6, "r²SCAN": 41.4, "PBEsol": 34.5, "PBEsol on the mesh": 24.6}, "axial_b_MHz": {"HSE06": 3.94, "DD-PBE0": 4.18, "r²SCAN": 3.68, "PBEsol": 4.4, "PBEsol on the mesh": 3.83}, "principal_values_in_HSE06_MHz": [46.0, 34.2, 34.2], "axis_of_b_in_HSE06": "0.58 -0.58 -0.58"}, {"nucleus": "²⁹Si", "count": 3, "role": "the one with the most spin in HSE06", "place_Å": "0.81 2.25 2.27", "neighbours": "3 Si at 2.33 to 2.34 Å and 1 Te at 2.61 Å", "spin_on_each_atom": {"HSE06": 0.083, "DD-PBE0": 0.078, "r²SCAN": 0.085, "PBEsol": 0.066, "PBEsol on the mesh": 0.058}, "spin_in_its_sphere_in_HSE06": {"s": 0.002, "p": 0.026, "d": 0.001}, "isotropic_a_MHz": {"HSE06": -12.0, "DD-PBE0": -9.35, "r²SCAN": -18.2, "PBEsol": -7.64, "PBEsol on the mesh": -13.5}, "axial_b_MHz": {"HSE06": -8.56, "DD-PBE0": -8.14, "r²SCAN": -9.1, "PBEsol": -6.82, "PBEsol on the mesh": -5.97}, "principal_values_in_HSE06_MHz": [-29.2, -3.56, -3.4], "axis_of_b_in_HSE06": "0.61 0.56 0.56"}, {"nucleus": "²⁹Si", "count": 3, "place_Å": "-6.18 6.18 0.73", "from_the_nearest_atom_with_the_most_spin_Å": 5.75, "neighbours": "4 Si at 2.35 to 2.36 Å", "spin_on_each_atom": {"HSE06": 0.004, "DD-PBE0": 0.004, "r²SCAN": 0.004, "PBEsol": 0.004, "PBEsol on the mesh": 0.005}, "spin_in_its_sphere_in_HSE06": {"s": 0.002}, "isotropic_a_MHz": {"HSE06": -22.7, "DD-PBE0": -22.7, "r²SCAN": -22.2, "PBEsol": -24.1, "PBEsol on the mesh": -16.6}, "axial_b_MHz": {"HSE06": -0.21, "DD-PBE0": -0.21, "r²SCAN": -0.25, "PBEsol": -0.19, "PBEsol on the mesh": -0.11}, "principal_values_in_HSE06_MHz": [-23.1, -22.5, -22.4], "axis_of_b_in_HSE06": "0.71 -0.71 0.05"}, {"nucleus": "²⁹Si", "count": 6, "place_Å": "-0.72 -4.74 6.18", "from_the_nearest_atom_with_the_most_spin_Å": 5.77, "neighbours": "4 Si at 2.35 to 2.36 Å", "spin_on_each_atom": {"HSE06": 0.007, "DD-PBE0": 0.007, "r²SCAN": 0.007, "PBEsol": 0.006, "PBEsol on the mesh": 0.007}, "spin_in_its_sphere_in_HSE06": {"s": 0.002, "p": 0.001}, "isotropic_a_MHz": {"HSE06": -21.9, "DD-PBE0": -21.5, "r²SCAN": -21.2, "PBEsol": -22.2, "PBEsol on the mesh": -16.9}, "axial_b_MHz": {"HSE06": -0.35, "DD-PBE0": -0.34, "r²SCAN": -0.39, "PBEsol": -0.27, "PBEsol on the mesh": -0.31}, "principal_values_in_HSE06_MHz": [-22.6, -21.6, -21.5], "axis_of_b_in_HSE06": "0.79 -0.39 0.48"}, {"nucleus": "²⁹Si", "count": 3, "place_Å": "-0.72 6.17 0.72", "from_the_nearest_atom_with_the_most_spin_Å": 4.48, "neighbours": "4 Si at 2.36 Å", "spin_on_each_atom": {"HSE06": 0.003, "DD-PBE0": 0.003, "r²SCAN": 0.003, "PBEsol": 0.004, "PBEsol on the mesh": 0.004}, "spin_in_its_sphere_in_HSE06": {"s": 0.002}, "isotropic_a_MHz": {"HSE06": -21.7, "DD-PBE0": -21.9, "r²SCAN": -21.6, "PBEsol": -24.1, "PBEsol on the mesh": -18.6}, "axial_b_MHz": {"HSE06": 0.05, "DD-PBE0": 0.04, "r²SCAN": 0.07, "PBEsol": 0.04, "PBEsol on the mesh": 0.05}, "principal_values_in_HSE06_MHz": [-21.8, -21.7, -21.6]}, {"nucleus": "²⁹Si", "count": 3, "caution": "Some of these results are doubtful; see the notes after them.", "place_Å": "-3.45 -4.73 3.45", "from_the_nearest_atom_with_the_most_spin_Å": 4.27, "neighbours": "4 Si at 2.36 Å", "spin_on_each_atom": {"HSE06": 0.003, "DD-PBE0": 0.003, "r²SCAN": 0.003, "PBEsol": 0.004, "PBEsol on the mesh": 0.004}, "spin_in_its_sphere_in_HSE06": {"s": 0.001}, "isotropic_a_MHz": {"HSE06": -14.0, "DD-PBE0": -13.9, "r²SCAN": -14.0, "PBEsol": -13.4, "PBEsol on the mesh": -6.16}, "axial_b_MHz": {"HSE06": 0.1, "DD-PBE0": 0.08, "r²SCAN": 0.1, "PBEsol": 0.06, "PBEsol on the mesh": 0.05}, "principal_values_in_HSE06_MHz": [-14.1, -14.0, -13.8], "axis_of_b_in_HSE06": "-0.22 0.95 0.22", "notes_on_the_results": {"caution": ["Between the one k-point and the mesh, PBEsol differs by over a third in this shell's largest hyperfine coupling, so every method is rough there."]}}, {"nucleus": "²⁹Si", "count": 6, "place_Å": "-2.09 4.82 -3.37", "from_the_nearest_atom_with_the_most_spin_Å": 3.63, "neighbours": "4 Si at 2.35 to 2.36 Å", "spin_on_each_atom": {"HSE06": 0.012, "DD-PBE0": 0.011, "r²SCAN": 0.011, "PBEsol": 0.011, "PBEsol on the mesh": 0.009}, "spin_in_its_sphere_in_HSE06": {"s": 0.001, "d": 0.001}, "isotropic_a_MHz": {"HSE06": -11.1, "DD-PBE0": -10.4, "r²SCAN": -11.1, "PBEsol": -8.82, "PBEsol on the mesh": -8.38}, "axial_b_MHz": {"HSE06": -0.52, "DD-PBE0": -0.49, "r²SCAN": -0.58, "PBEsol": -0.4, "PBEsol on the mesh": -0.25}, "principal_values_in_HSE06_MHz": [-12.1, -10.9, -10.2], "axis_of_b_in_HSE06": "0.95 0.11 0.30"}], "agreement_between_methods": {"about": "Each is against HSE06. The overlap is 1 − Σ|s − s′|/Σ(|s| + |s′|) over all atoms, and is 1 where their spins are the same. The counts and the mean are over the shells above that have a principal value of 5 MHz or more in HSE06, and the mean is of the changes' sizes, in the principal value whose axis lies nearest to that of HSE06's largest.", "DD-PBE0": {"overlap_of_the_atoms'_spins": 0.98, "shells_with_the_same_sign_of_a": "8 of 8", "same_strongest_shell": true, "mean_change_in_the_largest_principal_value_percent": 4}, "r²SCAN": {"overlap_of_the_atoms'_spins": 0.98, "shells_with_the_same_sign_of_a": "8 of 8", "same_strongest_shell": true, "mean_change_in_the_largest_principal_value_percent": 5}, "PBEsol": {"overlap_of_the_atoms'_spins": 0.94, "shells_with_the_same_sign_of_a": "8 of 8", "same_strongest_shell": true, "mean_change_in_the_largest_principal_value_percent": 12}}, "host_crystal": {"space_group": "Fd-3m", "primitive_cell_Å": ["0.0000 2.7221 -2.7221", "-2.7221 -2.7221 0.0000", "0.0000 2.7221 2.7221"], "supercell_matrix": [[-3, -6, -3], [-3, 0, 3], [-3, 0, -3]], "nearest_image_Å": 16.3}, "run_times": ["a rough start in PBEsol or PBEsol+U, an HSE06 relaxation, and the couplings in HSE06 and then in the three other methods, and in PBEsol on a mesh, in VASP (216 atoms): 3,635 s on 32 vCPUs (Intel Xeon)."]}